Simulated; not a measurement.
{"formula": "Sr2LaBiO6", "space_group": "P2_1/c", "property": "relaxed structure and formation energy", "method": {"name": "r²SCAN", "program": "dft", "known_error": "On oxides and halides in our tests, it missed measured formation enthalpies by 0.07 eV per atom and volumes by 1% on average. Its competing phases and elements may have used any of our builds. Put on one zero, their energies agreed within 0.13 meV per atom in nine of ten, but about one magnetic run in fifty ended in another state."}, "notes": ["A learned potential took the relaxation's first steps, and DFT finished it. No distortion of lower symmetry was looked for, except any that an order of spins or orbitals brings, so the crystal may be unstable against one.", "The values with spin–orbit coupling rest on a further run, with no atom moved. All the others leave it out. In our tests on four compounds of Pb, formation energies lay 0.12 eV per atom below measured enthalpies on average without the coupling, and 0.03 below with it.", "The hull is built from a list of measured and predicted phases of these elements, in the same method. Most of those were relaxed by a learned potential and then loosely by DFT, which in a few left the potential's cell as it was.", "Without spin–orbit coupling, which lowers free atoms of Tl, Pb, Bi and Po, the cohesive energy is too high.", "A label such as O1 counts that element's sites, in the structure's order.", "The relaxed crystal is itself among the listed phases, one from the Materials Project.", "The gap in r²SCAN is typically 20 to 30% too narrow, by our tests."], "caution": "Some of these results are doubtful; see the notes after them.", "structure": {"cell": {"a": 5.986, "b": 6.184, "c": 10.441, "beta": 124.68}, "sites": [["Sr", "4e", 0.2628, 0.0493, 0.7484], ["La", "2a", 0, 0, 0], ["Bi", "2d", 0.5, 0, 0.5], ["O", "4e", 0.1603, 0.0468, 0.2675], ["O", "4e", 0.2681, 0.6883, 0.0521], ["O", "4e", 0.3797, 0.2186, 0.0624]], "relaxed_in": "r²SCAN", "before_relaxation": {"source": "a calculated one from the Materials Project", "space_group": "P2_1/c", "cell": {"a": 6.052, "b": 6.219, "c": 10.55, "beta": 124.7}, "sites": [["Sr", "4e", 0.2632, 0.0482, 0.7505], ["La", "2a", 0, 0, 0], ["Bi", "2d", 0.5, 0, 0.5], ["O", "4e", 0.1592, 0.0442, 0.2646], ["O", "4e", 0.2669, 0.6892, 0.0537], ["O", "4e", 0.3757, 0.2132, 0.0582]]}}, "values": {"formation_energy_eV_per_atom": -2.594, "energy_above_hull_meV_per_atom": 0, "cohesive_energy_eV_per_atom": 5.28, "band_gap_eV": 2.5, "gap_is_direct": false, "least_direct_gap_eV": 2.79, "density_g_per_cm3": 6.47, "volume_Å3_per_atom": 15.89, "magnetic_order": "none", "formation_energy_with_spin_orbit_eV_per_atom": -2.548, "band_gap_with_spin_orbit_eV": 2.52, "least_direct_gap_with_spin_orbit_eV": 2.83, "dimensions_of_bonding": 3, "is_polar": false, "nearest_neighbours_Å": {"Bi–O": 2.11, "La–O": 2.36, "Sr–O": 2.51}, "neighbours": {"Sr": "8 O at 2.51 to 3.12 Å [1 more O at 3.60 Å]", "La": "6 O (2 at 2.36, 2 at 2.39 and 2 at 2.40 Å) [LaO₆ octahedron, angles 86 to 94°]", "Bi": "6 O (2 at 2.11 and 4 at 2.12 Å) [BiO₆ octahedron]", "O1": "1 Bi at 2.12 Å, 1 La at 2.40 Å and 2 Sr at 2.51 and 2.61 Å", "O2": "1 Bi at 2.11 Å, 1 La at 2.36 Å and 3 Sr (1 at 2.54, 1 at 2.86 and 1 at 3.06 Å)", "O3": "1 Bi at 2.12 Å, 1 La at 2.39 Å and 3 Sr (1 at 2.53, 1 at 2.80 and 1 at 3.12 Å)"}, "shortest_distances_of_other_pairs_Å": {"Sr–La": 3.51, "Sr–Bi": 3.53}, "lowest_mixture_of_other_formulas": [{"formula": "Sr6Bi2O11", "space_group": "P1", "share_of_atoms": 0.633, "formation_energy_eV_per_atom": -2.376, "structure_is_by_analogy": true}, {"formula": "La3BiO7", "space_group": "Cmcm", "share_of_atoms": 0.367, "formation_energy_eV_per_atom": -2.929, "structure_is_from": "Alexandria"}], "energy_above_that_mixture_meV_per_atom": -16}, "notes_on_the_results": {"notes": ["Through its 8 O, Sr shares faces with 1 La and 1 Bi, edges with 4 Sr, 2 La and 2 Bi, and corners with 6 Sr, 1 La and 1 Bi. Through its 6 O, La shares faces with 2 Sr, edges with 4 Sr, and corners with 2 Sr and 6 Bi. Through its 6 O, Bi shares faces with 2 Sr, edges with 4 Sr, and corners with 2 Sr and 6 La.", "The formation energy is relative to fcc Sr (ferromagnetic in r²SCAN, unlike the real metal; the moments lower that metal by about 8 meV per Sr atom), double hcp La, rhombohedral Bi and O₂ molecules.", "Learned potentials relaxed some other structures of this formula and put them higher, and DFT didn't calculate them, so one may still be lower. The nearest are in space groups Pn-3 and Fm-3m, and are estimated to lie about 50 and 155 meV per atom higher.", "No moments survive from a start with parallel spins.", "The band gap is indirect, from the zone-boundary point k = (0.5, 0, 0) to Γ. The least direct gap lies at Γ. Here k is in the reciprocal axes of the conventional cell."]}, "run_times": {"relaxation_and_ground_state": ["The learned potential PET-MAD, first guess at the structure, which DFT may not use (20 atoms): 13 s on 4 vCPUs (AMD EPYC).", "r²SCAN single point, 2 runs (20 atoms): 14 s (24 k-points) and 22 s (36 k-points, spin-polarised) on 4 vCPUs (AMD EPYC).", "r²SCAN single point (20 atoms, 120 k-points): 11 s on 16 vCPUs (AMD EPYC).", "r²SCAN relaxation (20 atoms, 36 k-points, 5 steps): 9 s on 16 vCPUs (AMD EPYC).", "r²SCAN single point with band energies (20 atoms, 36 k-points, bands at 91 k-points): 15 s on 16 vCPUs (AMD EPYC).", "r²SCAN single point with band energies (20 atoms, 36 k-points, bands at 21 k-points): 17 s on 4 vCPUs (AMD EPYC).", "r²SCAN+SOC single point with band energies (20 atoms, 24 k-points, bands at 12 k-points): 19 s on 16 vCPUs (AMD EPYC).", "Together these used 19 vCPU-minutes."]}}